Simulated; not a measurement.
{"material": "amorphous Hf₇₄Mg₂₆ oxide", "family": "amorphous high-κ oxides", "design": {"base": "Hf", "second": "Mg", "second_percent": 26, "third": null, "third_percent": 0, "fourth": null, "fourth_percent": 0, "nitrogen": 0}, "nominal_atomic_percent": {"Hf": 27.01, "Mg": 9.49, "O": 63.5}, "method": "One cell of this glass, which learned potentials quenched from the melt and DFT then relaxed. One cell's values scatter about the glass's. Springs kept the hot anions from pairing. So fast a quench leaves more disorder than a real glass has, and the composition may really crystallise or unmix. VASP then calculated the cells in r²SCAN+rVV10 at one k-point, without spin. A cell counts as relaxed if no force is over 0.15 eV/Å. A learned potential proposes how the ions follow a strain or a field, and directions in which it slides are pinned. That can leave one cell's modulus a fifth too high. The moduli are Voigt's averages, an upper bound. Neighbours are counted within 1.32 times the cation's usual distance to its three nearest anions, and their means are over the cations. The mean bond length averages each kind of bond's median. The formation energy is from the elements' crystals and molecules, whose runs had their own cutoff and k-meshes, with no correction. The electrons' responses are plain r²SCAN's. The spectrum is of independent electrons on a finer mesh, with the empty bands raised by HSE06's shift. Tauc's line is fitted where α is 30,000 to 200,000 per cm, and no gap is given where it ends well below the cells' lowest transitions. The index is at 633 nm, from ε∞ in a finite field, with that spectrum's dispersion.", "check_against_measurements": {"summary": "Against measurements on dense films and bulk glasses of oxides and oxynitrides, this method's mean error, and its root-mean-square error in a change, were: density 1% low and 5% (45 cases); Young's modulus 18% low and 21% (29 cases); index 1% high and 3% (34 cases); dielectric constant κ 3% low and 37% (76 cases); Tauc gap 13% low and 23% (31 cases, and 1 with no value). Over amorphous materials of all sorts, they were 1% high and 2% for 50 bond lengths, and 1% high and 13% for 53 coordination numbers. No formation energy or thermal conductivity was compared.", "properties": {"density": {"bar": "met", "least_change_taken_as_resolved": "12%"}, "Young's modulus": {"bar": "missed, with an error in a change of 21% (23% among films), against a bar of 11% and 64% for predicting no change", "least_change_taken_as_resolved": "26%"}, "refractive index": {"bar": "missed, with an error in a change of 4.1% among films, against a bar of 3.5% and 19% for predicting no change", "least_change_taken_as_resolved": "7%"}, "dielectric constant κ": {"bar": "missed, with an error in a change of 37% (45% among films), against a bar of 15% and 90% for predicting no change", "least_change_taken_as_resolved": "57%"}, "Tauc gap": {"bar": "missed, with an error in a change of 23%, against a bar of 9% and 39% for predicting no change", "least_change_taken_as_resolved": "26%"}, "mean bond length": {"bar": "missed, with an error in a change of 2.7% among films, against a bar of 2% and 22% for predicting no change", "least_change_taken_as_resolved": "4%"}, "mean coordination number": {"bar": "missed, with an error in a change of 13% (15% among films), against a bar of 10% and 69% for predicting no change", "least_change_taken_as_resolved": "17%"}}}, "atoms_in_the_cell": {"Hf": 27, "Mg": 9, "O": 63}, "density_g_per_cm3": 8.238, "youngs_modulus_gpa": 148.028, "mean_coordination": 5.889, "mean_bond_length_angstrom": 2.085, "formation_energy_ev_per_atom": -3.572, "bulk_modulus_gpa": 116.331, "shear_modulus_gpa": 57.468, "failures": [], "structure_from_the_learned_potential": {"cubic_cell_side_angstrom": 10.694, "positions_angstrom": {"Hf": [[5.571, 10.237, 3.859], [0.619, 0.094, 6.485], [8.058, 3.065, 3.763], [2.297, 4.207, 0.623], [9.192, 1.956, 1.048], [6.723, 8.486, 1.341], [3.89, 6.957, 9.504], [3.394, 4.678, 6.724], [10.37, 5.032, 5.948], [0.415, 3.409, 8.731], [0.064, 7.802, 4.382], [1.705, 7.875, 7.343], [7.556, 6.987, 9.204], [2.008, 7.746, 1.303], [5.514, 2.455, 1.263], [8.804, 1.751, 7.408], [3.23, 1.643, 5.641], [3.307, 1.31, 8.892], [9.724, 9.367, 9.566], [0.824, 10.616, 1.248], [7.525, 3.851, 9.747], [7.162, 4.526, 6.43], [10.29, 5.242, 2.483], [7.598, 6.972, 4.21], [5.245, 9.137, 6.83], [4.082, 10.282, 0.783], [3.99, 7.292, 4.215]], "Mg": [[8.976, 10.269, 3.835], [6.527, 0.556, 9.486], [10.541, 6.408, 9.985], [2.105, 9.821, 3.953], [5.34, 5.723, 1.417], [8.202, 9.402, 6.663], [5.994, 1.487, 6.581], [4.621, 3.925, 3.917], [1.064, 2.712, 3.628]], "O": [[0.412, 1.754, 1.871], [6.855, 5.21, 8.3], [3.743, 3.278, 1.619], [1.264, 9.094, 5.562], [0.473, 9.442, 8.015], [9.452, 7.555, 8.704], [1.726, 6.963, 9.078], [2.505, 0.451, 7.195], [8.209, 8.423, 10.67], [0.474, 6.486, 1.209], [1.276, 4.145, 2.284], [4.391, 5.718, 3.202], [8.409, 10.614, 8.416], [8.524, 6.002, 6.09], [6.028, 4.217, 0.31], [5.233, 4.502, 5.86], [7.377, 4.938, 4.328], [8.939, 8.523, 5.056], [4.97, 1.388, 4.867], [0.584, 4.631, 10.221], [6.991, 2.381, 8.217], [1.525, 0.989, 4.712], [9.374, 0.401, 5.908], [0.567, 8.826, 0.217], [9.7, 0.171, 0.278], [7.28, 1.921, 0.254], [5.837, 7.741, 5.088], [8.911, 3.819, 1.957], [7.591, 2.564, 5.765], [5.121, 0.182, 7.911], [3.915, 5.265, 8.494], [2.841, 3.426, 4.849], [5.796, 7.025, 10.421], [1.265, 4.373, 7.115], [2.233, 2.878, 9.583], [0.274, 6.933, 6.359], [4.994, 0.685, 2.276], [0.083, 9.619, 3.094], [3.402, 8.504, 0.056], [9.311, 6.945, 3.109], [2.346, 0.318, 10.44], [3.952, 9.542, 4.985], [3.842, 2.64, 7.307], [3.068, 6.576, 5.905], [3.221, 6.021, 0.633], [8.524, 1.303, 2.907], [8.592, 5.506, 10.175], [4.839, 8.751, 2.495], [4.728, 1.345, 10.313], [6.618, 10.317, 5.737], [3.745, 8.257, 7.889], [6.773, 6.757, 2.349], [6.177, 3.065, 3.026], [6.803, 8.272, 7.72], [0.488, 5.794, 4.222], [7.32, 9.459, 3.024], [9.372, 2.754, 9.757], [2.128, 7.753, 3.357], [9.344, 3.803, 7.368], [2.503, 9.908, 2.077], [5.902, 9.812, 0.06], [10.033, 3.57, 4.442], [0.12, 1.578, 7.818]]}}, "structure_relaxed_by_dft": {"cubic_cell_side_angstrom": 10.681, "positions_angstrom": {"Hf": [[5.574, 10.215, 3.849], [0.626, 0.096, 6.472], [8.034, 3.068, 3.745], [2.273, 4.205, 0.607], [9.168, 1.943, 1.042], [6.729, 8.459, 1.339], [3.895, 6.946, 9.501], [3.38, 4.686, 6.721], [10.365, 5.038, 5.931], [0.406, 3.42, 8.712], [0.074, 7.792, 4.377], [1.713, 7.872, 7.339], [7.55, 6.985, 9.19], [2.014, 7.737, 1.303], [5.489, 2.447, 1.255], [8.799, 1.746, 7.405], [3.224, 1.658, 5.644], [3.297, 1.308, 8.878], [9.722, 9.357, 9.554], [0.826, 10.602, 1.247], [7.511, 3.857, 9.75], [7.172, 4.499, 6.437], [10.265, 5.227, 2.475], [7.593, 6.964, 4.218], [5.237, 9.123, 6.818], [4.078, 10.268, 0.772], [3.99, 7.288, 4.2]], "Mg": [[8.969, 10.259, 3.84], [6.517, 0.548, 9.471], [10.53, 6.425, 9.991], [2.113, 9.81, 3.953], [5.344, 5.72, 1.424], [8.193, 9.398, 6.655], [6.0, 1.47, 6.561], [4.647, 3.932, 3.957], [1.058, 2.709, 3.616]], "O": [[0.395, 1.756, 1.871], [6.858, 5.221, 8.296], [3.694, 3.221, 1.565], [1.275, 9.081, 5.56], [0.465, 9.434, 8.001], [9.443, 7.543, 8.686], [1.726, 6.968, 9.084], [2.511, 0.434, 7.184], [8.222, 8.416, 10.663], [0.48, 6.483, 1.224], [1.263, 4.138, 2.275], [4.388, 5.702, 3.201], [8.384, 10.61, 8.412], [8.519, 5.995, 6.06], [5.998, 4.214, 0.314], [5.232, 4.481, 5.886], [7.342, 4.919, 4.336], [8.931, 8.513, 5.055], [4.959, 1.382, 4.859], [0.554, 4.637, 10.212], [6.98, 2.414, 8.184], [1.522, 0.992, 4.711], [9.365, 0.394, 5.905], [0.567, 8.813, 0.215], [9.703, 0.183, 0.253], [7.259, 1.92, 0.243], [5.833, 7.728, 5.093], [8.878, 3.807, 1.933], [7.593, 2.544, 5.739], [5.118, 0.19, 7.891], [3.887, 5.245, 8.508], [2.842, 3.445, 4.855], [5.798, 7.027, 10.421], [1.268, 4.381, 7.104], [2.196, 2.863, 9.579], [0.288, 6.922, 6.352], [4.999, 0.672, 2.271], [0.091, 9.613, 3.093], [3.404, 8.495, 0.055], [9.299, 6.928, 3.112], [2.334, 0.316, 10.424], [3.958, 9.512, 4.977], [3.801, 2.651, 7.317], [3.075, 6.58, 5.905], [3.219, 6.012, 0.635], [8.488, 1.29, 2.895], [8.577, 5.507, 10.183], [4.837, 8.717, 2.502], [4.727, 1.325, 10.29], [6.615, 10.305, 5.725], [3.752, 8.235, 7.883], [6.773, 6.732, 2.352], [6.152, 3.056, 3.02], [6.798, 8.268, 7.714], [0.5, 5.791, 4.206], [7.32, 9.432, 3.027], [9.35, 2.743, 9.722], [2.13, 7.744, 3.356], [9.327, 3.809, 7.341], [2.508, 9.898, 2.076], [5.907, 9.794, 0.063], [10.01, 3.592, 4.405], [0.13, 1.59, 7.794]]}}, "run_times": ["melt and quench on the learned potential PET-MAD-S 1.6 (with VASP's single points, to correct its pressure), 6 runs (99 to 101 atoms): 6,203 to 7,441 s each on 4 vCPUs (AMD EPYC).", "r²SCAN+rVV10 relaxation in VASP, 6 runs (99 to 101 atoms): 332 to 717 s each on 16 vCPUs (AMD EPYC).", "r²SCAN response to a field in VASP, 4 runs (99 to 101 atoms): 658 to 1,779 s each on 16 vCPUs (AMD EPYC, Intel Xeon).", "r²SCAN+rVV10 force constants in VASP, 4 runs (99 to 101 atoms): 385 to 731 s each on 16 vCPUs (AMD EPYC, Intel Xeon).", "r²SCAN+rVV10 elastic constants in VASP, 6 runs (99 to 101 atoms): 611 to 1,225 s each on 16 vCPUs (AMD EPYC, Intel Xeon).", "HSE06 levels in VASP, 4 runs (99 to 101 atoms): 183 to 272 s each on 16 vCPUs (AMD EPYC, Intel Xeon).", "r²SCAN optical spectrum in VASP, 4 runs (99 to 101 atoms): 450 to 734 s each on 16 vCPUs (AMD EPYC, Intel Xeon)."]}